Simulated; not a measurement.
{"material": "amorphous Ge₀.₉Al₀.₁O₁.₆₇N₀.₁₉ on Si", "family": "amorphous insulators on silicon, germanium and other cubic channels", "design": {"channel": "Si", "host": "Ge", "guest": "Al", "share": 0.1, "nitrogen": 0.1}, "what": "one cell of amorphous Ge₀.₉Al₀.₁O₁.₆₇N₀.₁₉", "formula": "Al4Ge37N8O68", "method": "Quenched from the melt with the learned potential PET-MAD, which also gave the vibrations, and relaxed with its cell in r²SCAN (our DFT code). The gap with vibrations is from one snapshot, so its difference from the gap at rest is noisy. A gap is at Γ. It passes over one filled level for every 20 anions, and up to as many empty ones that are spread over fewer than ten atoms. The optical permittivity is from r²SCAN in VASP.", "check_against_measurements": {"summary": "This method failed its check, against internal photoemission from one group on 12 channels and photoemission from seven groups on silicon. Between channels, a change in the insulator's conduction edge over the channel's valence edge was 0.68 eV off (root mean square), where 0.5 was allowed and predicting no change gives 0.70. A change of insulator was 0.69 eV off for electrons, against 0.64, and 0.87 for holes, against 0.92. Without silica, both were about twice as far off as predicting no change. Against internal photoemission, the conduction edges of insulators other than silica lay 0.5 eV too low on silicon, on average, and 0.5 eV too high on germanium. Barriers for holes were 0.7 eV too high on average, and Al₂O₃'s and HfO₂'s on silicon 0.9 to 2.3 eV too high. Nine of the alloy channels weren't compared, SiGe among them. The channel's gap, which the barrier for electrons subtracts, is unchecked, as are the density, the permittivity and the bonds.", "properties": {}}, "caveats": ["By our own rule, a cell is partly crystallised if its cations' strongest Bragg peak is over half a perfect crystal's. Glassy ones have 0.15 to 0.4 of it, and some lie between.", "The hybrid's gaps of these glasses can miss those of real films by about 2 eV either way. Silica's is 9.9 eV against a measured 8.9 (Afanas'ev and Stesmans, 2000)."], "quench_ps": 14.7, "partly_crystallised": false, "density_g_cm3": 3.697, "optical_permittivity_zz": 2.812, "gap_ev": {"r2scan": 2.912, "hse06": 4.046, "dielectric_dependent_pbe0": 5.854, "dielectric_dependent_pbe0_with_vibrations": 5.821}, "cations": {"Al": {"anions_around": 4.0, "median_bond_angstrom": 1.763}, "Ge": {"anions_around": 4.0, "median_bond_angstrom": 1.756}}, "largest_force_left_ev_angstrom": 0.053, "structure_from_learned_potential": {"lattice_angstrom": [[12.219, 0.0, 0.0], [0.0, 12.219, 0.0], [0.0, 0.0, 12.219]], "sites_fractional": [["Ge", 0.0229, 0.3386, 0.1459], ["O", 0.995, 0.0944, 0.4844], ["Ge", 0.0792, 0.9509, 0.7893], ["O", 0.607, 0.9835, 0.2841], ["O", 0.8341, 0.9385, 0.2197], ["O", 0.4699, 0.9476, 0.8976], ["O", 0.3976, 0.0151, 0.6725], ["Ge", 0.1178, 0.5534, 0.0448], ["O", 0.1512, 0.3411, 0.2004], ["Al", 0.3216, 0.6265, 0.9038], ["O", 0.2664, 0.4228, 0.6482], ["O", 0.3537, 0.4447, 0.1961], ["O", 0.3924, 0.1259, 0.454], ["N", 0.7916, 0.0544, 0.6307], ["Ge", 0.0996, 0.6868, 0.284], ["O", 0.037, 0.9747, 0.0953], ["O", 0.4552, 0.5728, 0.9048], ["O", 0.6357, 0.7291, 0.9407], ["O", 0.0188, 0.4477, 0.0491], ["O", 0.7823, 0.6797, 0.5522], ["O", 0.0622, 0.6732, 0.9976], ["O", 0.1838, 0.2183, 0.5837], ["O", 0.1235, 0.3172, 0.7803], ["O", 0.8444, 0.2768, 0.5142], ["O", 0.2745, 0.6317, 0.7704], ["Ge", 0.8212, 0.4382, 0.3017], ["Ge", 0.3165, 0.1146, 0.0863], ["O", 0.2132, 0.7353, 0.353], ["Ge", 0.8539, 0.2332, 0.9931], ["Ge", 0.6995, 0.4411, 0.0894], ["Ge", 0.4518, 0.7356, 0.587], ["O", 0.7571, 0.1447, 0.3252], ["Ge", 0.5319, 0.2509, 0.0641], ["O", 0.5626, 0.7327, 0.4919], ["O", 0.519, 0.5216, 0.3482], ["O", 0.9723, 0.1986, 0.6796], ["Ge", 0.0621, 0.0979, 0.0407], ["Ge", 0.4863, 0.9418, 0.7574], ["O", 0.4469, 0.3589, 0.4904], ["O", 0.7599, 0.866, 0.4208], ["O", 0.6787, 0.6288, 0.7429], ["Ge", 0.7379, 0.7145, 0.8408], ["Ge", 0.7205, 0.8914, 0.2849], ["O", 0.7743, 0.1238, 0.9389], ["Ge", 0.6739, 0.1476, 0.6397], ["O", 0.0335, 0.6079, 0.3834], ["N", 0.5224, 0.6186, 0.1317], ["O", 0.8371, 0.4748, 0.6502], ["Ge", 0.9336, 0.0799, 0.6115], ["N", 0.9704, 0.2085, 0.0808], ["Al", 0.2239, 0.4521, 0.2514], ["O", 0.6294, 0.4925, 0.5539], ["O", 0.7624, 0.5146, 0.1944], ["Al", 0.9435, 0.8782, 0.1511], ["Ge", 0.7359, 0.2469, 0.4246], ["Ge", 0.1358, 0.1238, 0.49], ["Ge", 0.6282, 0.1218, 0.2625], ["Ge", 0.7274, 0.5644, 0.6224], ["Ge", 0.6601, 0.1619, 0.8594], ["N", 0.6153, 0.0427, 0.7566], ["O", 0.1713, 0.6161, 0.5712], ["Ge", 0.3123, 0.0829, 0.342], ["Ge", 0.6933, 0.7833, 0.5137], ["Ge", 0.4772, 0.5042, 0.2169], ["O", 0.5376, 0.2209, 0.3142], ["O", 0.4302, 0.7517, 0.3096], ["O", 0.5632, 0.3851, 0.1274], ["O", 0.2402, 0.5355, 0.9823], ["O", 0.6132, 0.1493, 0.1225], ["O", 0.6722, 0.5159, 0.9746], ["O", 0.0204, 0.7824, 0.2241], ["N", 0.414, 0.5936, 0.5769], ["O", 0.9883, 0.967, 0.6818], ["O", 0.9137, 0.2898, 0.8756], ["O", 0.1819, 0.1427, 0.3571], ["O", 0.0382, 0.8484, 0.8718], ["O", 0.7726, 0.3228, 0.066], ["Ge", 0.7336, 0.9444, 0.7132], ["O", 0.1973, 0.9992, 0.526], ["O", 0.2192, 0.4719, 0.3904], ["Ge", 0.0207, 0.2251, 0.8094], ["Ge", 0.9001, 0.4115, 0.5385], ["O", 0.6579, 0.7704, 0.2412], ["O", 0.656, 0.8727, 0.6207], ["O", 0.476, 0.8028, 0.7178], ["O", 0.056, 0.0895, 0.8758], ["O", 0.4902, 0.8564, 0.1054], ["O", 0.1505, 0.5763, 0.1915], ["O", 0.362, 0.1331, 0.2194], ["O", 0.7082, 0.3583, 0.3402], ["O", 0.582, 0.2567, 0.9292], ["O", 0.8705, 0.6668, 0.8666], ["O", 0.9319, 0.3621, 0.2549], ["O", 0.7784, 0.8549, 0.8115], ["O", 0.4001, 0.2152, 0.0274], ["Ge", 0.3959, 0.8745, 0.9992], ["Ge", 0.958, 0.7514, 0.9434], ["O", 0.1866, 0.1628, 0.0542], ["N", 0.048, 0.4161, 0.5478], ["Ge", 0.5219, 0.7532, 0.1997], ["N", 0.6232, 0.1953, 0.5133], ["Ge", 0.1183, 0.5301, 0.471], ["O", 0.328, 0.7592, 0.9626], ["Ge", 0.2855, 0.567, 0.6467], ["Ge", 0.5613, 0.6118, 0.9846], ["Ge", 0.2873, 0.9384, 0.6165], ["Al", 0.5, 0.4952, 0.4909], ["N", 0.3473, 0.8302, 0.5303], ["O", 0.3054, 0.944, 0.3178], ["O", 0.6947, 0.2425, 0.7446], ["O", 0.8591, 0.4938, 0.4265], ["Ge", 0.3246, 0.8178, 0.3808], ["O", 0.3071, 0.9803, 0.0412], ["O", 0.2113, 0.9274, 0.7431], ["Ge", 0.4893, 0.2333, 0.4506], ["Ge", 0.1482, 0.347, 0.638], ["O", 0.8811, 0.8145, 0.0402]]}, "structure_after_r2scan": {"lattice_angstrom": [[12.444, -0.062, 0.044], [-0.062, 11.808, -0.214], [0.044, -0.214, 12.215]], "sites_fractional": [["Ge", 0.0226, 0.3396, 0.1459], ["O", 0.9918, 0.086, 0.4844], ["Ge", 0.0751, 0.9518, 0.7821], ["O", 0.6097, 0.9749, 0.2867], ["O", 0.8375, 0.9359, 0.2222], ["O", 0.4699, 0.9568, 0.9015], ["O", 0.3925, 0.0257, 0.6797], ["Ge", 0.1229, 0.5531, 0.0423], ["O", 0.1496, 0.3366, 0.1969], ["Al", 0.3286, 0.6194, 0.9049], ["O", 0.2645, 0.4176, 0.6444], ["O", 0.3547, 0.4403, 0.1967], ["O", 0.3906, 0.1251, 0.4538], ["N", 0.788, 0.0538, 0.6317], ["Ge", 0.1027, 0.689, 0.2865], ["O", 0.0422, 0.9725, 0.0949], ["O", 0.4594, 0.5627, 0.9017], ["O", 0.6389, 0.7273, 0.9464], ["O", 0.0214, 0.448, 0.0488], ["O", 0.7805, 0.6785, 0.5574], ["O", 0.0683, 0.6723, 0.9896], ["O", 0.1713, 0.2069, 0.5986], ["O", 0.1122, 0.3305, 0.7834], ["O", 0.8452, 0.2713, 0.5088], ["O", 0.2798, 0.6297, 0.7737], ["Ge", 0.8234, 0.4425, 0.3041], ["Ge", 0.31, 0.1226, 0.0865], ["O", 0.2156, 0.7398, 0.3539], ["Ge", 0.8515, 0.2324, 0.9961], ["Ge", 0.6996, 0.4424, 0.097], ["Ge", 0.4538, 0.7397, 0.5828], ["O", 0.7545, 0.1428, 0.3157], ["Ge", 0.5302, 0.2476, 0.066], ["O", 0.5629, 0.7265, 0.4871], ["O", 0.5223, 0.5209, 0.3471], ["O", 0.9616, 0.2055, 0.6812], ["Ge", 0.0618, 0.0964, 0.0341], ["Ge", 0.4825, 0.9515, 0.7602], ["O", 0.4467, 0.3597, 0.4907], ["O", 0.7613, 0.8614, 0.4211], ["O", 0.6785, 0.6234, 0.7481], ["Ge", 0.7397, 0.7136, 0.8455], ["Ge", 0.7255, 0.8864, 0.2857], ["O", 0.7717, 0.1231, 0.933], ["Ge", 0.6743, 0.1523, 0.6382], ["O", 0.0383, 0.6103, 0.387], ["N", 0.5205, 0.616, 0.1294], ["O", 0.8364, 0.4704, 0.6517], ["Ge", 0.9273, 0.0794, 0.6108], ["N", 0.9689, 0.2064, 0.0778], ["Al", 0.2257, 0.4502, 0.2486], ["O", 0.6299, 0.4875, 0.5527], ["O", 0.7654, 0.5218, 0.2001], ["Al", 0.9473, 0.8769, 0.1528], ["Ge", 0.7354, 0.2459, 0.4212], ["Ge", 0.1299, 0.1157, 0.4927], ["Ge", 0.6265, 0.1159, 0.2574], ["Ge", 0.7271, 0.5593, 0.6251], ["Ge", 0.66, 0.1681, 0.8575], ["N", 0.6123, 0.0472, 0.7551], ["O", 0.1772, 0.6189, 0.5745], ["Ge", 0.3075, 0.091, 0.3412], ["Ge", 0.692, 0.778, 0.5114], ["Ge", 0.4772, 0.5016, 0.2172], ["O", 0.5364, 0.2158, 0.3126], ["O", 0.4314, 0.7516, 0.3056], ["O", 0.5649, 0.3837, 0.1357], ["O", 0.2443, 0.5298, 0.9826], ["O", 0.6052, 0.1379, 0.1181], ["O", 0.6727, 0.5076, 0.9777], ["O", 0.0209, 0.7815, 0.2275], ["N", 0.4148, 0.5934, 0.5764], ["O", 0.9837, 0.9646, 0.6778], ["O", 0.9074, 0.2982, 0.8822], ["O", 0.1776, 0.1456, 0.3636], ["O", 0.0385, 0.8471, 0.8653], ["O", 0.7715, 0.3185, 0.079], ["Ge", 0.7279, 0.944, 0.7143], ["O", 0.1985, 0.991, 0.5193], ["O", 0.2193, 0.4706, 0.3883], ["Ge", 0.0118, 0.2336, 0.8109], ["Ge", 0.9034, 0.4101, 0.5383], ["O", 0.6602, 0.7627, 0.2384], ["O", 0.6513, 0.8694, 0.62], ["O", 0.4725, 0.808, 0.7166], ["O", 0.0493, 0.0918, 0.8709], ["O", 0.4988, 0.8629, 0.1061], ["O", 0.1543, 0.5772, 0.1903], ["O", 0.3439, 0.156, 0.2214], ["O", 0.7106, 0.3613, 0.3403], ["O", 0.584, 0.2625, 0.9344], ["O", 0.8711, 0.6643, 0.8613], ["O", 0.9346, 0.3676, 0.2563], ["O", 0.7735, 0.8587, 0.8142], ["O", 0.4002, 0.2172, 0.0263], ["Ge", 0.4026, 0.8781, 0.0037], ["Ge", 0.9625, 0.7479, 0.9391], ["O", 0.1857, 0.1637, 0.0374], ["N", 0.0487, 0.4157, 0.5473], ["Ge", 0.5253, 0.7564, 0.198], ["N", 0.6245, 0.195, 0.5107], ["Ge", 0.1215, 0.531, 0.4719], ["O", 0.3382, 0.7556, 0.9683], ["Ge", 0.2893, 0.5659, 0.6463], ["Ge", 0.5628, 0.6054, 0.9834], ["Ge", 0.2881, 0.9436, 0.6156], ["Al", 0.5037, 0.4974, 0.4895], ["N", 0.3552, 0.8374, 0.5259], ["O", 0.3108, 0.9479, 0.3082], ["O", 0.694, 0.2525, 0.7454], ["O", 0.8628, 0.4972, 0.4314], ["Ge", 0.3288, 0.8231, 0.3775], ["O", 0.3094, 0.9793, 0.0519], ["O", 0.2065, 0.9326, 0.7377], ["Ge", 0.4918, 0.2308, 0.4506], ["Ge", 0.1426, 0.3475, 0.6409], ["O", 0.8868, 0.8109, 0.0396]]}, "run_times": ["r²SCAN and HSE06 on the channel's crystal in our DFT code (8 atoms): 26 s on 16 vCPUs (Intel Xeon).", "melt, quench and vibrations of the glass with PET-MAD, 6 runs (117 atoms): 1,802 to 2,969 s each on 4 vCPUs (AMD EPYC, Intel Xeon).", "r²SCAN relaxation of the glass in our DFT code, 6 runs (117 atoms): 127 to 879 s each on 16 vCPUs (AMD EPYC, Intel Xeon).", "levels of the glass in our DFT code, once with HSE06 and twice with dielectric-dependent PBE0, 6 runs (117 atoms): 381 to 1,161 s each on 16 vCPUs (AMD EPYC, Intel Xeon).", "melt and quench of the insulator on the channel with PET-MAD, 10 runs (229 atoms): 546 to 2,068 s each on 16 vCPUs (AMD EPYC, Intel Xeon).", "r²SCAN relaxation of the stack in our DFT code, 10 runs (229 atoms): 94 to 533 s each on 16 vCPUs (AMD EPYC, Intel Xeon)."]}